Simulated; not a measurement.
{"formula": "Sr3GaO", "space_group": "Pm-3m", "property": "magnetic moments under pressure", "method": {"name": "r²SCAN+rVV10, from cells of slightly less and more volume with the shape and atoms relaxed, at 0 K", "program": "dft", "known_error": "In our tests of r²SCAN on three strongly magnetic metals, the net moment's fall with pressure was within 12% of the measured one in two of them, but three times too small in YFe₂, and in 29 crystals whose d ln m/d ln V was 1 or more, another meta-GGA found no magnetic order in half, and typically differed by a factor of two in the rest."}, "notes": ["The remaining notes are on the crystal's structure and ground state.", "r²SCAN+rVV10 can give a metal moments that are too large, or that the real one lacks, and can choose the wrong order."], "caution": "The crystal's structure or ground state is in some doubt; see the notes after the results.", "values": {"log_moment_slope_with_log_volume": 0.71, "hydrostatic_bulk_modulus_GPa": 45.1}, "structure": {"cell": {"a": 5.099}, "sites": [["Sr", "3c", 0, 0.5, 0.5], ["Ga", "1a", 0, 0, 0], ["O", "1b", 0.5, 0.5, 0.5]], "relaxed_in": "r²SCAN+rVV10", "starting_structure": "a calculated one from the Alexandria database"}, "ground_state": {"method": "r²SCAN+rVV10", "program": "dft", "energy_above_hull_meV_per_atom": 21, "magnetic_order": "antiferromagnetic"}, "notes_on_the_results": {"notes": ["With 2% less and more volume (steps of 0.02 in ln V), and the shape and atoms relaxed, in the same magnetic order, the pressure changes by +0.94 and −0.86 GPa, which is a bulk modulus of 45.1 GPa.", "The integral of the spin density's size, which is 0.16 μB per atom, changes by −1.51% when squeezed and by +1.32% when stretched, so d ln m/d ln V is 0.71.", "The remaining notes are on the crystal's structure and ground state.", "In its magnetic order, a distortion strains the crystal by up to 1.4% and shifts atoms by up to 0.01 Å, which is averaged out in the structure that is given."]}, "run_times": {"this_property": ["r²SCAN+rVV10 relaxation in a fixed cell, 5 runs (20 atoms, 196 k-points, spin-polarised): from 24 s (1 step) to 38 s (2 steps) on 16 vCPUs (AMD EPYC), summing to 2.5 min."]}}